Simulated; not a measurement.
{"formula": "Ca3Pt2Ge4", "space_group": "C2/m", "property": "Bader charges", "method": {"name": "r²SCAN, with Bader's analysis of the density", "program": "our DFT code", "known_error": "In our tests on over 100 crystals, our DFT code's and VASP's mean charges of an element differed by 0.01 e in the median, and by about 0.3 e at most, in perchlorates, where our DFT code's match a calculation with all the electrons."}, "notes": ["Sites are numbered by element in the order of the structure's list, and are given only where an element's atoms differ by 0.05 e or more.", "A Bader charge is not an oxidation state: in a salt it's usually smaller, and in an alloy it also counts how the atoms share the space.", "Our own script averages the atoms' charges, and gives any maximum of the density on a bond between two like atoms of a non-metal or metalloid to those atoms.", "Electrons between the atoms, as in an electride, count as an atom's unless the density has a maximum there.", "The values leave out spin–orbit coupling."], "values": {"mean_charges_e": {"Ca": 1.41, "Pt": -1.33, "Ge": -0.39}, "charges_of_unlike_sites_e": {"Ge1": -0.13, "Ge2": -0.65}, "mean_basin_volumes_Å3": {"Ca": 13.8, "Pt": 27.4, "Ge": 23.5}}, "structure": {"cell": {"a": 10.674, "b": 4.368, "c": 8.526, "beta": 107.03}, "sites": [["Ca", "2a", 0, 0, 0], ["Ca", "4i", 0.3752, 0, 0.3096], ["Pt", "4i", 0.3363, 0, 0.6778], ["Ge", "4i", 0.1136, 0, 0.4251], ["Ge", "4i", 0.2833, 0, 0.9366]], "relaxed_in": "r²SCAN", "starting_structure": "a calculated one from the Alexandria database"}, "ground_state": {"method": "r²SCAN", "program": "our DFT code", "energy_above_hull_meV_per_atom": 34, "magnetic_order": "none"}, "run_times": {"this_property": ["Our DFT code, r²SCAN single point with Bader charges (9 atoms, 480 k-points): 14 s on 16 vCPUs (AMD EPYC)."]}}